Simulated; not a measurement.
{"formula": "RuAl3", "space_group": "P4_2/mnm", "property": "Bader charges", "method": {"name": "r²SCAN, with Bader's analysis of the density", "program": "our DFT code", "known_error": "In our tests on over 100 crystals, our DFT code's and VASP's mean charges of an element differed by 0.01 e in the median, and by about 0.3 e at most, in perchlorates, where our DFT code's match a calculation with all the electrons."}, "notes": ["Sites are numbered by element in the order of the structure's list, and are given only where an element's atoms differ by 0.05 e or more.", "A Bader charge is not an oxidation state: in a salt it's usually smaller, and in an alloy it also counts how the atoms share the space.", "Our own script averages the atoms' charges, and gives any maximum of the density on a bond between two like atoms of a non-metal or metalloid to those atoms.", "The remaining notes are on the crystal's structure and ground state.", "In an intermetallic compound, boride, carbide or silicide of a transition metal, the gap in r²SCAN can be too wide as well as too narrow."], "values": {"mean_charges_e": {"Ru": -4.91, "Al": 1.64}, "charges_of_unlike_sites_e": {"Al1": 1.55, "Al2": 1.68}, "mean_basin_volumes_Å3": {"Ru": 40.3, "Al": 9.6}}, "structure": {"cell": {"a": 6.493, "c": 6.549}, "sites": [["Ru", "4f", 0.1578, 0.1578, 0], ["Al", "4c", 0, 0.5, 0], ["Al", "8j", 0.3446, 0.3446, 0.2655]], "relaxed_in": "r²SCAN", "starting_structure": "a calculated one from the Alexandria database"}, "ground_state": {"method": "r²SCAN", "program": "our DFT code", "energy_above_hull_meV_per_atom": 79, "magnetic_order": "none"}, "run_times": {"this_property": ["Our DFT code, r²SCAN single point with Bader charges (16 atoms, 128 k-points): 54 s on 4 vCPUs (AMD EPYC)."]}}